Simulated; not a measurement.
{"formula": "BiFe2OsO8", "space_group": "Cmmm", "property": "relaxed structure and formation energy", "method": {"name": "r²SCAN+U (U = 2.5 eV on Fe)", "program": "dft", "known_error": "On oxides and halides with a U in our tests, it missed measured formation enthalpies by 0.03 eV per atom and volumes by 1% on average. Its competing phases and elements may have used any of our builds. Put on one zero, their energies agreed within 0.13 meV per atom in nine of ten, but about one magnetic run in fifty ended in another state."}, "notes": ["A learned potential took the relaxation's first steps, and DFT finished it. No distortion of lower symmetry was looked for, except any that an order of spins or orbitals brings, so the crystal may be unstable against one.", "The values with spin–orbit coupling rest on a further run, with no atom moved and the spins started along c. All the others leave it out. In our tests on four compounds of Pb, formation energies lay 0.12 eV per atom below measured enthalpies on average without the coupling, and 0.03 below with it.", "The hull is built from a list of measured and predicted phases of these elements, in the same method. Most of those were relaxed by a learned potential and then loosely by DFT, which in a few left the potential's cell as it was.", "The energies of the metals with a U, and of O₂, F₂ and Cl₂, each have a shift that is fitted to measured formation enthalpies.", "A label such as O1 counts that element's sites, in the structure's order.", "Our list of phases has no other structure of this formula, so none was compared.", "The magnetic orders were compared without spin–orbit coupling, which is strong on Os, and can change which is lowest.", "r²SCAN+U can choose the wrong magnetic order, or give one to a crystal that really has none."], "caution": "Some of these results are doubtful; see the notes after them.", "structure": {"cell": {"a": 6.545, "b": 6.586, "c": 6.39}, "sites": [["Bi", "2a", 0, 0, 0], ["Fe", "4l", 0, 0.5, 0.2532], ["Os", "2d", 0, 0, 0.5], ["O", "4g", 0.3211, 0, 0], ["O", "4h", 0.2878, 0, 0.5], ["O", "8n", 0, 0.198, 0.2754]], "relaxed_in": "r²SCAN+U (U = 2.5 eV on Fe)", "before_relaxation": {"source": "a calculated one from the Alexandria database", "space_group": "Cmmm", "cell": {"a": 6.664, "b": 6.668, "c": 6.482}, "sites": [["Bi", "2a", 0, 0, 0], ["Fe", "4l", 0, 0.5, 0.2518], ["Os", "2d", 0, 0, 0.5], ["O", "4g", 0.3236, 0, 0], ["O", "4h", 0.2873, 0, 0.5], ["O", "8n", 0, 0.1984, 0.2808]]}}, "values": {"formation_energy_eV_per_atom": -1.382, "energy_above_hull_meV_per_atom": 66, "band_gap_eV": 0.0, "states_at_fermi_level_per_eV_per_atom": 0.14, "unenhanced_sommerfeld_coefficient_mJ_per_K2_per_mol_of_atoms": 0.33, "density_g_per_cm3": 7.7, "volume_Å3_per_atom": 11.48, "magnetic_order": "antiferromagnetic", "kind_of_order_is_decided_in_this_method": true, "net_moment_μB_per_formula_unit": 0.0, "formation_energy_with_spin_orbit_eV_per_atom": -1.346, "band_gap_with_spin_orbit_eV": 0.0, "states_at_fermi_level_with_spin_orbit_per_eV_per_atom": 0.13, "dimensions_of_bonding": 3, "is_polar": false, "nearest_neighbours_Å": {"Os–O": 1.88, "Fe–O": 1.99, "Bi–O": 2.1}, "neighbours": {"Bi": "6 O (2 at 2.10 and 4 at 2.19 Å) [BiO₆ octahedron, angles 73 to 107°]", "Fe": "6 O (2 at 1.99, 2 at 2.00 and 2 at 2.10 Å) [FeO₆ octahedron, angles 72 to 103°]", "Os": "6 O (2 at 1.88 and 4 at 1.94 Å) [OsO₆ octahedron, angles 85 to 95°]", "O1": "2 Fe at 2.00 Å and 1 Bi at 2.10 Å", "O2": "1 Os at 1.88 Å and 2 Fe at 2.10 Å", "O3": "1 Os at 1.94 Å, 1 Fe at 1.99 Å and 1 Bi at 2.19 Å"}, "shortest_distances_of_other_pairs_Å": {"Fe–Fe": 3.15, "Bi–Os": 3.19, "Fe–Os": 3.63, "Bi–Fe": 3.65}, "lowest_mixture_of_other_formulas": [{"formula": "Fe2O3", "space_group": "R-3c", "share_of_atoms": 0.417, "formation_energy_eV_per_atom": -1.703, "structure_is_from": "the Materials Project"}, {"formula": "Bi2OsO6", "space_group": "Pca2_1", "share_of_atoms": 0.375, "formation_energy_eV_per_atom": -1.337, "structure_is_by_analogy": true}, {"formula": "OsO4", "space_group": "C2/c", "share_of_atoms": 0.208, "formation_energy_eV_per_atom": -1.141, "structure_is_from": "the Materials Project"}], "energy_above_that_mixture_meV_per_atom": 66}, "notes_on_the_results": {"notes": ["The states at the Fermi level are averaged over about 0.1 eV. Its bands overlap so little that this average may be what gives it most of them, so they and the Sommerfeld coefficient are only rough.", "Through its 6 O, Bi shares edges with 2 Os, and corners with 8 Fe. Through its 6 O, Fe shares edges with 2 Fe, and corners with 4 Bi and 4 Os. Through its 6 O, Os shares edges with 2 Bi, and corners with 8 Fe.", "The formation energy is relative to rhombohedral Bi, Fe's fitted energy, hcp Os and O₂'s fitted energy.", "Occupations of the d shells' natural orbitals, out of 1 for each spin, with U = 2.5 eV on Fe: Fe, majority 1.00, 0.99 × 2, 0.98 × 2 and minority 0.27, 0.24, 0.12, 0.09, 0.06.", "The electrons with a U may settle in several states, and this is the lowest that a search found in this cell.", "Any gap is under 0.05 eV, as the valence and conduction bands touch or nearly do.", "With spin–orbit coupling any gap is at most 0.01 eV.", "The crystal comes out as a metal with its U, which suits insulators: a U favours moments, and an order of charges or orbitals that would open a gap can be missed."]}, "run_times": {"relaxation_and_ground_state": ["The learned potential PET-OMat, first guess at the structure, which DFT may not use (12 atoms): 8 s on 4 vCPUs (AMD EPYC).", "r²SCAN+U single point, 12 runs: from 12 s (12 atoms, 192 k-points, light settings) to 38 s (12 atoms, 192 k-points, spin-polarised, light settings) on 4 vCPUs (Intel Xeon), summing to 4.5 min.", "r²SCAN+U single point, 13 runs (spin-polarised): from 7 s (24 atoms, 96 k-points, light settings) to 45 s (24 atoms, 324 k-points) on 16 vCPUs, summing to 4.6 min.", "r²SCAN+U search for the lowest filling of the orbitals, 2 runs (spin-polarised, light settings): 14 s (24 atoms, 16 k-points) and 42 s (12 atoms, 3×3×3 k-mesh) on 4 vCPUs (Intel Xeon).", "r²SCAN+U relaxation, 2 runs (spin-polarised): 20 s (24 atoms, 128 k-points, 6 steps) and 21 s (12 atoms, 256 k-points, 7 steps) on 16 vCPUs.", "r²SCAN+U single point (24 atoms, 96 k-points, spin-polarised, light settings): 20 s on 16 vCPUs (Intel Xeon).", "r²SCAN+U single point with band energies, 3 runs (24 atoms, 324 k-points, spin-polarised): from 38 s (bands at 40 k-points) to 87 s (bands at 162 k-points) on 16 vCPUs, summing to 3.0 min.", "r²SCAN+U single point with density of states (24 atoms, 147 k-points, 1,176-point k-mesh for the density of states, spin-polarised): 93 s on 16 vCPUs (Intel Xeon).", "r²SCAN+U+SOC single point with density of states (24 atoms, 147 k-points, 1,176-point k-mesh for the density of states): 8.2 min on 16 vCPUs (AMD EPYC).", "r²SCAN+U+SOC single point with band energies (24 atoms, 147 k-points, bands at 13 k-points): 2.6 min on 16 vCPUs (Intel Xeon).", "Together these used 5.9 vCPU-hours."]}}